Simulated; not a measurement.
{"formula": "ZrMnCoP2", "space_group": "I-4m2", "property": "electric field gradients and quadrupole couplings", "method": {"name": "r²SCAN", "program": "dft", "known_error": "In our tests on 74 crystals, 83 quadrupole couplings of various elements lay typically 10% from the measured ones, and within 25% four times in five, though small ones can be far off."}, "notes": ["The gradients are for atoms at rest. Vzz is the tensor's principal value of largest size. A coupling is the size of eQVzz/h, for the isotope's tabulated quadrupole moment Q (Stone, IAEA, INDC(NDS)-0833, 2021).", "The remaining notes are on the crystal's structure and ground state.", "r²SCAN puts the magnetic metals Cr, Fe and Co too low in energy beside many of their compounds, so one that has been made can seem unstable, most of all where that element is among its competing phases."], "caution": "Some of these results are doubtful; see the notes after them.", "values": {"sites": {"Zr": {"Vzz_1e21_V_per_m2": -3.84, "asymmetry": 0.0, "isotope": "91Zr", "quadrupole_coupling_size_MHz": 16.4, "highest_NQR_line_MHz": 4.91}, "Mn": {"Vzz_1e21_V_per_m2": 0.35, "asymmetry": 0.0, "isotope": "55Mn", "quadrupole_coupling_size_MHz": 2.82, "highest_NQR_line_MHz": 0.846}, "Co": {"Vzz_1e21_V_per_m2": 0.58, "asymmetry": 0.0, "Vzz_axis": "along c", "isotope": "59Co", "quadrupole_coupling_size_MHz": 5.92, "highest_NQR_line_MHz": 1.27}, "P": {"Vzz_1e21_V_per_m2": 4.71, "asymmetry": 0.59}}}, "structure": {"cell": {"a": 3.717, "c": 9.245}, "sites": [["Zr", "2a", 0, 0, 0], ["Mn", "2c", 0, 0.5, 0.25], ["Co", "2d", 0, 0.5, 0.75], ["P", "4e", 0, 0, 0.3744]], "relaxed_in": "r²SCAN", "starting_structure": "a calculated one from the Alexandria database"}, "ground_state": {"method": "r²SCAN", "program": "dft", "energy_above_hull_meV_per_atom": 168, "magnetic_order": "none"}, "notes_on_the_results": {"notes": ["By Löwdin's projections, Co's d orbitals hold 8.07 electrons, and dxy + dx²−y² − (dxz + dyz)/2 − dz² is −0.09, with z along the axis of Vzz. These counts move charge from anions to cations, so they compare only between sites with like neighbours, and to about 0.03 electron. A positive imbalance makes Vzz more positive, but uneven p orbitals, which aren't counted, often outweigh it.", "At Zr, Mn and P, a coarser mesh of k-points may change the gradient by up to a quarter, or by 0.04 × 10²¹ V/m² where it is small."]}, "run_times": {"this_property": ["r²SCAN single point with electric field gradients, 2 runs (5 atoms): 29 s (3,087 k-points) and 60 s (6,561 k-points) on 4 vCPUs (Intel Xeon).", "r²SCAN single point (5 atoms, 1,600 k-points): 25 s on 4 vCPUs (Intel Xeon).", "Together these used 7.6 vCPU-minutes."]}}